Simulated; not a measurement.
{"formula": "Bi2FeInO6", "space_group": "R3", "property": "Bader charges", "method": {"name": "r²SCAN+U (U = 2.5 eV on Fe), with Bader's analysis of the density", "program": "our DFT code", "known_error": "In our tests on over 100 crystals, our DFT code's and VASP's mean charges of an element differed by 0.01 e in the median, and by about 0.3 e at most, in perchlorates, where our DFT code's match a calculation with all the electrons."}, "notes": ["A Bader charge is not an oxidation state: in a salt it's usually smaller, and in an alloy it also counts how the atoms share the space.", "Our own script averages the atoms' charges, and gives any maximum of the density on a bond between two like atoms of a non-metal or metalloid to those atoms.", "The values leave out spin–orbit coupling.", "The remaining notes are on the crystal's structure and ground state.", "In our tests on oxides, the gap in r²SCAN with a U missed measured ones by 0.5 eV on average, and was about as often too wide as too narrow.", "r²SCAN+U can choose the wrong magnetic order, or give one to a crystal that really has none."], "structure": {"cell": {"a": 5.732, "c": 14.276}, "sites": [["Bi", "3a", 0, 0, 0], ["Bi", "3a", 0, 0, 0.4986], ["Fe", "3a", 0, 0, 0.2174], ["In", "3a", 0, 0, 0.7186], ["O", "9b", 0.0976, 0.3484, 0.2776], ["O", "9b", 0.0997, 0.7285, 0.7812]], "relaxed_in": "r²SCAN+U (U = 2.5 eV on Fe)", "starting_structure": "a calculated one from the Alexandria database"}, "values": {"mean_charges_e": {"Bi": 1.93, "Fe": 1.92, "In": 1.94, "O": -1.28}, "mean_basin_volumes_Å3": {"Bi": 18.5, "Fe": 8.0, "In": 11.7, "O": 13.1}}, "ground_state": {"method": "r²SCAN+U", "program": "our DFT code", "energy_above_hull_meV_per_atom": 38, "magnetic_order": "antiferromagnetic"}, "run_times": {"this_property": ["Our DFT code, r²SCAN+U single point with Bader charges (20 atoms, 162 k-points, spin-polarised): 91 s on 16 vCPUs (AMD EPYC)."]}}